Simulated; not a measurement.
{"formula": "C16H16", "space_group": "P2_1/c", "property": "band gap", "method": {"name": "HSE06, without phonons or spin–orbit coupling, but for the values that name the coupling", "program": "dft", "known_error": ""}, "notes": ["Coordinates of k are in the reciprocal axes of the conventional cell."], "caution": "The crystal's structure or ground state is in some doubt; see the notes after the results.", "structure": {"cell": {"a": 4.729, "b": 12.163, "c": 9.144, "beta": 94.18}, "sites": [["C", "4e", 0.0901, 0.2032, 0.4882], ["C", "4e", 0.0893, 0.6877, 0.8976], ["C", "4e", 0.0926, 0.0079, 0.4422], ["C", "4e", 0.1805, 0.5844, 0.8609], ["C", "4e", 0.1845, 0.1159, 0.4095], ["C", "4e", 0.3362, 0.0465, 0.1706], ["C", "4e", 0.3697, 0.5681, 0.7371], ["C", "4e", 0.3835, 0.1323, 0.2911], ["H", "4e", 0.1222, 0.0555, 0.1167], ["H", "4e", 0.1589, 0.2143, 0.9619], ["H", "4e", 0.1548, 0.7583, 0.8355], ["H", "4e", 0.325, 0.6321, 0.6545], ["H", "4e", 0.3603, 0.2155, 0.2473], ["H", "4e", 0.3976, 0.6251, 0.1611], ["H", "4e", 0.4084, 0.0792, 0.7212], ["H", "4e", 0.4868, 0.059, 0.087]], "relaxed_in": "r²SCAN+rVV10", "starting_structure": "a measured one from the Crystallography Open Database"}, "values": {"band_gap_eV": 3.26, "gap_type": "direct", "valence_top_at": "zone-boundary point k = (0.5, 0, 0)", "conduction_bottom_at": "zone-boundary point k = (0.5, 0, 0)", "least_direct_gap_eV": 3.26, "band_gap_with_spin_orbit_eV": 3.26}, "ground_state": {"method": "r²SCAN+rVV10", "program": "dft", "energy_above_hull_meV_per_atom": 90, "band_gap_eV": 2.63, "magnetic_order": "none"}, "notes_on_the_results": {"notes": ["Spin–orbit coupling doesn't change the gap in r²SCAN on this structure, and so is taken not to change HSE06's.", "The remaining notes are on the crystal's structure and ground state.", "Its volume ends 7% smaller than in the measured structure from which it began. The calculation leaves out thermal and zero-point expansion.", "Another structure of this formula, one from the Materials Project in space group P-3m1, whose strongest bonds, judged by their lengths, form layers, lies 50 meV per atom below the crystal."]}, "run_times": {"this_property": ["HSE06 single point with band energies (64 atoms, 20 k-points, bands at 6 k-points): 25 s on 32 vCPUs (Intel Xeon).", "r²SCAN single point, 2 runs (64 atoms): 16 s (72 k-points) and 17 s (24 k-points) on 16 vCPUs (Intel Xeon).", "r²SCAN single point with band energies, 3 runs (64 atoms, 24 k-points): from 11 s (bands at 30 k-points) to 40 s (bands at 71 k-points) on 16 vCPUs (Intel Xeon), summing to 71 s.", "r²SCAN+SOC single point with band energies (64 atoms, 24 k-points, with a search for the band edges over many further k-points): 21 s on 16 vCPUs (Intel Xeon).", "Together these used 47 vCPU-minutes.", "Of these, the runs added for a study of the band edges with spin–orbit coupling (methods run: r²SCAN, r²SCAN+SOC) used 33 vCPU-minutes.", "A calculation may also rest on runs that weren't added for it."]}}